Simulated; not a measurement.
{"formula": "Ca2Ag2IrO6", "space_group": "C2/m", "property": "magnetic ground state among collinear orders", "method": {"name": "r²SCAN", "program": "dft", "known_error": "On insulators without a U in our tests, it told rightly whether a magnet has a net moment or is an antiferromagnet in 124 of 135, missed measured ordered moments by 0.4 μB on average, and gave an order to 9 of 22 that really have none. Its competing phases and elements may have used any of our builds. Put on one zero, their energies agreed within 0.13 meV per atom in nine of ten, but about one magnetic run in fifty ended in another state."}, "notes": ["The moments are spins alone, and a site's is that within a sphere whose radius is about 0.4 of its atom's shortest bond. That holds only a third to three quarters of a 4d or 5d ion's spin.", "A label such as O1 counts that element's sites, in the structure's order.", "The values with spin–orbit coupling rest on a further run, with no atom moved and the spins started along c. All the others leave it out.", "The magnetic orders were compared without spin–orbit coupling, which is strong on Ir, and can change which is lowest."], "caution": "Some of these results are doubtful; see the notes after them.", "structure": {"cell": {"a": 5.746, "b": 10.022, "c": 6.212, "beta": 95.69}, "sites": [["Ag", "4g", 0, 0.1476, 0], ["Ca", "4h", 0, 0.3352, 0.5], ["Ir", "2c", 0, 0, 0.5], ["O", "4i", 0.2952, 0, 0.6652], ["O", "8j", 0.121, 0.1441, 0.3259]], "relaxed_in": "r²SCAN", "starting_structure": "a calculated one from the Alexandria database"}, "values": {"magnetic_order": "antiferromagnetic", "kind_of_order_is_decided_in_this_method": true, "net_moment_μB_per_formula_unit": 0.0, "site_moments_μB": {"Ir": [1.1, -1.1], "O1": [0.31, -0.31], "O2": [0.1, -0.1]}, "with_spin_orbit": {"sizes_of_spin_moments_μB": {"Ir": 1.02, "O": {"from": 0.09, "to": 0.29}}}, "without_it_on_the_same_k_points": {"sizes_of_spin_moments_μB": {"Ir": 1.1, "O": {"from": 0.1, "to": 0.31}}}, "list_of_orders": [{"order": "the ground state's order (spins opposed in none of the Ir–Ir pairs at 5.75 Å, all at 5.78 Å and all at 6.21 Å)", "energy_meV_per_magnetic_atom": -12.2}, {"order": "spins opposed in all of the Ir–Ir pairs at 5.75 Å, half at 5.78 Å and all at 6.21 Å", "energy_meV_per_magnetic_atom": -12.0}, {"order": "spins opposed in none of the Ir–Ir pairs at 5.75 Å, none at 5.78 Å and all at 6.21 Å", "energy_meV_per_magnetic_atom": -7.7}, {"order": "spins opposed in none of the Ir–Ir pairs at 5.75 Å, all at 5.78 Å and none at 6.21 Å", "energy_meV_per_magnetic_atom": -6.6}, {"order": "parallel spins", "energy_meV_per_magnetic_atom": 0}]}, "ground_state": {"method": "r²SCAN", "program": "dft", "energy_above_hull_meV_per_atom": 70}, "notes_on_the_results": {"notes": ["By their coarse meshes of k-points, the list's energies can be several meV off.", "Spins are parallel out to 5.75 Å, and opposed in all of the Ir–Ir pairs at 5.78 Å and in all at 6.21 Å.", "This is the lowest state found from 11 collinear starts. The list's distances and energies, per Ir, are from rougher runs with fewer k-points, on the structure relaxed from parallel spins. With the full k-points, and relaxed only where that promised a gain, this state lies 12.2 meV per Ir below parallel spins. Relaxing this order promised next to no gain, so its structure is the one to which the parallel start relaxed. The list leaves out further states, from −5.3 up. In the list, the state at 0 is a metal.", "Without a U, the gap in r²SCAN of a compound with moments on an open d shell can be several times too narrow."]}}